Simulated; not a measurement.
{"title": "ZnBr₂ leaving (*Br)₂(*O)₂(*OH)Zn, on bare wurtzite ZnO(10-10) (after 2 HBr)", "sort": "desorption of a product", "process": "chemical etching, by neutral molecules or atoms in a vacuum, with no ions, light or solvent", "equation": "(*Br)₂(*O)₂(*OH)Zn → the surface without it + ZnBr₂(g)", "notation": "A star marks an atom that is bound to the rest of the solid, a dot a dangling bond, and (g) one molecule or atom in the gas.", "surface": "bare wurtzite ZnO(10-10). The surface had already been through *Zn + *O + HBr(g) → *Zn–Br + *O–H. Then came *ZnBr + *O + HBr(g) → *ZnBr–Br + *O–H. Each earlier step gave the lowest such product that a search found, whatever its barrier. A freer search of one of those steps ended with another bond broken, and the search for this step didn't start from that form, whatever its energy.", "series": [{"series": "A surface atom desorbs with its end groups (the earlier steps: 2 × HBr on one cation; what leaves with it: Br₂)", "what_changes": "the surface and its site", "here": "bare wurtzite ZnO(10-10); Zn"}, {"series": "A surface atom desorbs with its end groups (the surface: bare wurtzite ZnO(10-10); the earlier steps: 2 × HX on one Zn; what leaves with it: X₂; the atom: Zn)", "what_changes": "the halogen X", "here": "Br"}], "method": {"slab": "The slab was cut from the bulk crystal, with 4 bilayers, of which the lowest 2 are held. Its back is bare and relaxed. For this record DFT relaxed all but the 64 held atoms of the slab's 132 (Zn₆₄H₂O₆₄Br₂), in a periodic cell of 12.90 by 10.39 Å at 90° (1.34 nm²) that is 25 Å high.", "dft": "Plane-wave PAW DFT in our DFT code, with a cutoff of 540 eV (around which the plane waves fade out), the Γ point alone, Gaussian smearing of 0.01 eV and a dipole correction. Each gas is one molecule in a box, at the same cutoff. Structures were converged on r²SCAN+rVV10's own forces, to 0.03 eV/Å unless a doubt says otherwise, by our optimiser, in which a learned potential only chooses the next point. Each energy is then a single point with a search for lower electronic states, magnetic ones included. The values in HSE06-D3(BJ), rev-vdW-DF2, RPBE and ωB97M-V are such single points on r²SCAN+rVV10's structures, and not those methods' own minima or saddles. RPBE has no dispersion term, so can put a state that dispersion binds, as it does a large adsorbed molecule, far too high. VASP 6.6.1 repeated r²SCAN+rVV10's single points, with its own PAW datasets and a cutoff of 600 eV.", "search": "Paths were searched with the potential PET-MAD (PET-MAD-S 1.6, learned from r²SCAN without spin), with D3(BJ) added. From 1 choice of reacting atoms it relaxed 95 poses with the bonds half made, tried to climb from 1 of them to saddles, and drove the bonds from 10 other starts, and found 10 paths, repeats included. 3 of the lowest paths were then tried in DFT. The record gives the lowest, preferring those without side reactions. Each saddle has a negative curvature in DFT, and was followed down on both sides. A lower path, or another reaction altogether, may exist. Beside those counts, a second search from 21 new starts, with another learned potential, offered DFT two further paths. The path that is given came from it. The lowest product was also sought by a second search, from new starts.", "zero_point_terms": "They are harmonic, from the vibrations of 19 atoms at and around the reacting bonds, with all the others held.", "warnings": "The optimiser's points go through the program's interface for dynamics, which can warn of a trajectory's energy whenever the search jumps to an unrelated structure. A real change of electronic state at a given structure shows against its single point, and is then listed as a doubt."}, "known_errors": ["This sort of step hasn't been checked against measurements. Where 17 saddles from the same search were set against experiments, mostly for small molecules on silicon and metals, r²SCAN+rVV10's energy from the gas was off by 0.38 eV on average (70% of their mean size), and too low in 16.", "In a random 44 steps with a whole barrier, a harder search from another seed moved that by a mean 0.04 eV (3%), and lowered no highest saddle by over 0.05 eV, but in two it found only a barrier 0.3 or 0.5 eV (5 or 48%) higher. Of eight with a partial or stray path, it lowered one by 1.05 eV (75% of those barriers' mean). Of 11 with no barrier, it gave a saddle in one. ", "Energies are electronic ones, extrapolated to no smearing, with no zero-point, thermal or entropy terms and no spin–orbit coupling. They hold for this slab and coverage, and the slab's size wasn't varied for this case.", "A surface that earlier steps prepared may not be in its lowest form. "], "reacting_bonds": {"mechanism_searched": "The reacting Zn atom and its Br₂ are drawn away from every atom that holds them. They may rest on others before they desorb.", "site_and_mechanism": "directly", "bonds_to_break": ["Zn113–O105", "Zn113–O107", "Zn113–O121", "Br129–Zn119", "Br131–Zn115"]}, "outcome": "One saddle was found on the path. The step's largest rise is from the surface before the step to the products apart. The group first moves to another site (Zn113–O126, Zn113–O128, Zn117–Br129 and Zn120–Br131 formed), so the saddles are those of that move, and not of its leaving.", "values": [{"quantity": "barrier, for a move to another site", "definition": "The energy of the saddle less that of the surface before the step.", "eV": {"r²SCAN+rVV10": 1.52, "HSE06-D3(BJ)": 1.52, "rev-vdW-DF2": 1.4, "RPBE": 1.12, "ωB97M-V": 1.62, "r²SCAN+rVV10 in VASP": 1.5}, "agreement": "The slab's 4 methods with dispersion span 0.22 eV, or 14% of r²SCAN+rVV10's value.", "zero_point_term_to_add_eV": {"r²SCAN+rVV10": -0.01}}, {"quantity": "reverse barrier, for a move to another site", "definition": "The energy of the saddle less that of the path's end.", "eV": {"r²SCAN+rVV10": 1.33, "HSE06-D3(BJ)": 1.36, "rev-vdW-DF2": 1.27, "RPBE": 1.25, "ωB97M-V": 1.46, "r²SCAN+rVV10 in VASP": 1.32}, "agreement": "The slab's 4 methods with dispersion span 0.19 eV, or 14% of r²SCAN+rVV10's value.", "zero_point_term_to_add_eV": {"r²SCAN+rVV10": 0.0}}, {"quantity": "largest rise", "definition": "Each method's own largest rise from one state to a later one, between the reactants and the products, among the states that it calculated. In r²SCAN+rVV10 it's from the surface before the step to the products apart.", "eV": {"r²SCAN+rVV10": 3.16, "HSE06-D3(BJ)": 3.21, "rev-vdW-DF2": 2.58, "RPBE": 1.46, "ωB97M-V": 3.13, "r²SCAN+rVV10 in VASP": 3.13}, "agreement": "The slab's 4 methods with dispersion span 0.63 eV, or 20% of r²SCAN+rVV10's value.", "zero_point_term_to_add_eV": {"r²SCAN+rVV10": -0.02}}, {"quantity": "reaction energy", "definition": "The energy of the products apart less that of the surface before the step. It's negative where the step releases energy. The surface after is the lowest of 3 relaxed forms.", "eV": {"r²SCAN+rVV10": 3.16, "HSE06-D3(BJ)": 3.21, "rev-vdW-DF2": 2.58, "RPBE": 1.33, "ωB97M-V": 3.13, "r²SCAN+rVV10 in VASP": 3.13}, "agreement": "The slab's 4 methods with dispersion agree on the sign, and span 0.63 eV, or 20% of r²SCAN+rVV10's value. RPBE, without dispersion, has the same sign as r²SCAN+rVV10.", "zero_point_term_to_add_eV": {"r²SCAN+rVV10": -0.02}}, {"quantity": "reaction energy before anything leaves, for a move to another site", "definition": "The energy of the path's end less that of the surface before the step.", "eV": {"r²SCAN+rVV10": 0.2, "HSE06-D3(BJ)": 0.16, "rev-vdW-DF2": 0.13, "RPBE": -0.13, "ωB97M-V": 0.16, "r²SCAN+rVV10 in VASP": 0.19}, "agreement": "The slab's 4 methods with dispersion agree on the sign, and span 0.07 eV, or 35% of r²SCAN+rVV10's value. RPBE, without dispersion, has the opposite sign to r²SCAN+rVV10.", "zero_point_term_to_add_eV": {"r²SCAN+rVV10": -0.01}}, {"quantity": "desorption energy of what leaves", "definition": "The energy of the products apart less that of the path's end. It includes the surface's relaxation afterwards, and no barrier to it was searched for.", "eV": {"r²SCAN+rVV10": 2.97, "HSE06-D3(BJ)": 3.05, "rev-vdW-DF2": 2.45, "RPBE": 1.46, "ωB97M-V": 2.97, "r²SCAN+rVV10 in VASP": 2.95}, "agreement": "The slab's 4 methods with dispersion agree on the sign, and span 0.60 eV, or 20% of r²SCAN+rVV10's value. RPBE, without dispersion, has the same sign as r²SCAN+rVV10.", "zero_point_term_to_add_eV": {"r²SCAN+rVV10": -0.01}}], "notes": ["A separate search over sites and conformers found no product of this equation alone that lies more than 0.05 eV below this path's."], "states": {"about": "All of these are r²SCAN+rVV10's, unless a key names another method. An atom's number is its place in the cell, and a bonded neighbour is any atom within about 1.3 times the sum of the covalent radii, which at a saddle can be a mere contact. Energies count from the surface before the step, with any arriving gas far away. An imaginary wavenumber is from DFT's curvature along a direction that the optimiser's model gave, so its size is a lower limit. Stiff vibrations are the harmonic ones above 1300 cm⁻¹, of the atoms around the reacting bonds alone. A slab's gap and edges are those of the whole thin slab at its k-points, surface states and underside included, so they aren't the material's own. Where a molecule has no bound empty level, its LUMO is a state of its box. The dipole is the whole cell's, and is positive where its positive end is on top.", "in_order": [{"state": "the surface before the step", "is": "a minimum", "energy_eV": 0.0, "lengths_Å": {"Zn113–O105": 2.01, "Zn113–O107": 2.01, "Zn113–O121": 2.08, "Br129–Zn119": 2.44, "Br131–Zn115": 2.44}, "stiff_vibrations_per_cm": [3768], "bonded_neighbours_Å": {"O105": "Zn98 1.91, Zn81 1.93, Zn113 2.01, Zn119 2.03", "O107": "Zn100 1.91, Zn83 1.93, Zn113 2.01, Zn115 2.03", "Zn113": "O105 2.01, O107 2.01, O121 2.08, Br131 2.62, Br129 2.63", "Zn115": "O123 1.90, O109 2.00, O107 2.03, Br131 2.44", "Zn119": "O127 1.90, O111 2.00, O105 2.03, Br129 2.44", "O121": "H130 0.97, Zn99 2.03, Zn97 2.03, Zn113 2.08", "Br129": "Zn119 2.44, Zn113 2.63", "Br131": "Zn115 2.44, Zn113 2.62"}, "bader_charges_e": {"O105": -1.29, "O107": -1.29, "Zn113": 1.24, "Zn115": 1.23, "Zn119": 1.23, "O121": -1.25, "Br129": -0.58, "Br131": -0.58}, "gap_eV": {"r²SCAN+rVV10": 1.3, "HSE06-D3(BJ)": 2.6}, "band_edges_from_the_vacuum_eV": {"r²SCAN+rVV10": {"highest_filled": -6.26, "lowest_empty": -4.95}, "HSE06-D3(BJ)": {"highest_filled": -7.15, "lowest_empty": -4.55}}, "dipole_e_Å": -0.26}, {"state": "the path's start", "is": "a minimum", "energy_eV": 0.0, "lengths_Å": {"Zn113–O105": 2.01, "Zn113–O107": 2.01, "Zn113–O121": 2.08, "Br129–Zn119": 2.44, "Br131–Zn115": 2.44}}, {"state": "the saddle", "is": "a saddle", "energy_eV": 1.52, "lengths_Å": {"Zn113–O105": 1.99, "Zn113–O107": 3.93, "Zn113–O121": 4.48, "Br129–Zn119": 2.51, "Br131–Zn115": 4.33}, "imaginary_wavenumber_per_cm": 54, "stiff_vibrations_per_cm": [3796], "bonded_neighbours_Å": {"O105": "Zn98 1.98, Zn113 1.99, Zn81 2.02, Zn119 2.02", "O107": "Zn115 1.86, Zn100 1.89, Zn83 1.92", "Zn113": "O105 1.99, Br131 2.29, Br129 2.37", "Zn115": "O107 1.86, O123 1.86, O109 1.95", "Zn119": "O127 1.86, O111 1.93, O105 2.02, Br129 2.51", "O121": "H130 0.96, Zn97 2.01, Zn99 2.02, Zn114 2.16", "Br129": "Zn113 2.37, Zn119 2.51", "Br131": "Zn113 2.29"}, "bader_charges_e": {"O105": -1.27, "O107": -1.25, "Zn113": 1.08, "Zn115": 1.24, "Zn119": 1.21, "O121": -1.25, "Br129": -0.52, "Br131": -0.55}, "gap_eV": {"r²SCAN+rVV10": 1.3, "HSE06-D3(BJ)": 2.59}, "dipole_e_Å": -0.17, "other_bonds_since_the_reactants": "Zn114–O121 formed"}, {"state": "the path's end", "is": "a minimum", "energy_eV": 0.2, "lengths_Å": {"Zn113–O105": 4.57, "Zn113–O107": 7.13, "Zn113–O121": 6.86, "Br129–Zn119": 3.4, "Br131–Zn115": 7.45}, "stiff_vibrations_per_cm": [3806], "bonded_neighbours_Å": {"O105": "Zn119 1.87, Zn98 1.88, Zn81 1.92", "O107": "Zn115 1.86, Zn100 1.89, Zn83 1.93", "Zn113": "O126 2.01, O128 2.03, Br129 2.36, Br131 2.44", "Zn115": "O107 1.86, O123 1.87, O109 1.94", "Zn119": "O127 1.86, O105 1.87, O111 1.95", "O121": "H130 0.96, Zn97 2.01, Zn99 2.01, Zn114 2.20", "Br129": "Zn113 2.36, Zn117 2.61", "Br131": "Zn113 2.44, Zn120 2.67, Zn118 2.88"}, "bader_charges_e": {"O105": -1.25, "O107": -1.25, "Zn113": 1.15, "Zn115": 1.23, "Zn119": 1.24, "O121": -1.25, "Br129": -0.54, "Br131": -0.56}, "gap_eV": {"r²SCAN+rVV10": 1.29, "HSE06-D3(BJ)": 2.58}, "dipole_e_Å": 0.26, "other_bonds_since_the_reactants": "Zn113–O126, Zn113–O128, Zn114–O121, Zn117–Br129, Zn118–Br131 and Zn120–Br131 formed"}, {"state": "the surface after the step", "is": "a minimum", "stiff_vibrations_per_cm": [3809], "bonded_neighbours_Å": {"O105": "Zn119 1.85, Zn98 1.89, Zn81 1.92", "O107": "Zn115 1.85, Zn100 1.89, Zn83 1.92", "Zn115": "O107 1.85, O123 1.86, O109 1.94", "Zn119": "O105 1.85, O127 1.86, O111 1.94", "O121": "H130 0.96, Zn99 2.01, Zn97 2.01, Zn114 2.20"}, "bader_charges_e": {"O105": -1.25, "O107": -1.25, "Zn115": 1.23, "Zn119": 1.23, "O121": -1.25}, "gap_eV": {"r²SCAN+rVV10": 1.28, "HSE06-D3(BJ)": 2.56}, "band_edges_from_the_vacuum_eV": {"r²SCAN+rVV10": {"highest_filled": -5.35, "lowest_empty": -4.07}, "HSE06-D3(BJ)": {"highest_filled": -6.14, "lowest_empty": -3.57}}, "dipole_e_Å": 0.41, "other_bonds_since_the_reactants": "Zn114–O121 formed"}, {"state": "the leaving gas", "is": "a molecule of ZnBr₂", "bonded_neighbours_Å": {"Zn113": "Br131 2.19, Br129 2.19", "Br129": "Zn113 2.19", "Br131": "Zn113 2.19"}, "bader_charges_e": {"Zn113": 0.95, "Br129": -0.47, "Br131": -0.47}, "homo_lumo_gap_eV": {"r²SCAN+rVV10": 5.29, "HSE06-D3(BJ)": 6.04}}]}, "structures": {"about": "Positions in Å of the reacting groups and the atoms that hold them, with the vacuum along +z. The minima and saddles are r²SCAN+rVV10's. The slab is periodic in its plane, so two bonded atoms may be printed a cell apart.", "the path's start": "Zn81 0.02 2.59 12.46; Zn83 3.20 2.59 12.46; Zn97 -0.08 5.10 14.39; Zn98 -0.14 0.12 14.40; Zn99 3.30 5.10 14.39; Zn100 3.37 0.12 14.40; O105 0.08 2.02 14.30; O107 3.15 2.02 14.30; O109 6.37 1.95 14.46; O111 -3.14 1.95 14.46; Zn113 1.61 2.44 15.53; Zn114 1.61 -2.48 14.87; Zn115 4.74 2.66 15.38; Zn117 -4.84 2.68 15.01; Zn118 -4.84 7.93 14.96; Zn119 -1.52 2.66 15.38; Zn120 -1.63 -2.51 14.95; O121 1.61 4.51 15.35; O123 4.83 4.56 15.30; O126 -4.84 -0.65 15.30; O127 -1.60 4.56 15.30; O128 -1.58 -0.70 15.29; Br129 -0.23 2.00 17.35; H130 1.61 4.80 16.27; Br131 3.46 2.00 17.35", "the saddle": "Zn81 0.02 2.53 12.68; Zn83 3.18 2.55 12.52; Zn97 -0.10 5.19 14.41; Zn98 -0.01 -0.07 14.28; Zn99 3.33 5.14 14.42; Zn100 3.29 0.04 14.41; O105 -0.17 1.88 14.59; O107 3.16 1.92 14.33; O109 6.40 1.96 14.38; O111 -3.31 1.96 14.31; Zn113 -0.08 1.37 16.50; Zn114 1.64 -2.89 15.01; Zn115 4.71 2.69 15.02; Zn117 -4.90 2.77 15.00; Zn118 -4.86 7.98 14.97; Zn119 -1.84 2.82 15.22; Zn120 -1.64 -2.40 15.00; O121 1.61 5.38 15.45; O123 4.82 4.51 15.38; O126 -4.81 -0.61 15.32; O127 -1.64 4.67 15.30; O128 -1.50 -0.59 15.39; Br129 -2.07 2.04 17.60; H130 1.61 4.94 16.31; Br131 1.81 0.94 17.73", "the path's end": "Zn81 0.05 2.55 12.60; Zn83 3.19 2.55 12.54; Zn97 -0.13 5.18 14.44; Zn98 -0.12 0.01 14.48; Zn99 3.32 5.14 14.42; Zn100 3.29 0.04 14.43; O105 -0.07 1.89 14.40; O107 3.27 1.92 14.36; O109 6.53 1.95 14.47; O111 -3.25 1.96 14.28; Zn113 -3.31 -0.39 16.69; Zn114 1.60 -2.86 15.03; Zn115 4.83 2.70 15.00; Zn117 -4.76 2.68 15.32; Zn118 -4.78 7.80 15.11; Zn119 -1.62 2.71 15.04; Zn120 -1.74 -2.53 15.21; O121 1.60 5.37 15.45; O123 4.83 4.53 15.36; O126 -4.71 -0.68 15.28; O127 -1.63 4.55 15.36; O128 -1.78 -0.60 15.36; Br129 -3.72 1.77 17.54; H130 1.59 4.89 16.28; Br131 -3.15 -2.69 17.48"}, "run_times": ["search for the lowest product with the learned potential PET-MAD and D3(BJ), 4 runs (130 to 132 atoms): 269 to 343 s each on 16 vCPUs (AMD EPYC).", "r²SCAN+rVV10 relaxation in our DFT code, with the learned potential PET-MAD choosing the steps, 13 runs (128 to 132 atoms): 31 to 181 s each on 16 vCPUs (AMD EPYC, Intel Xeon).", "r²SCAN+rVV10 single point in our DFT code, with a search for lower electronic states, 17 runs (128 to 132 atoms): 49 to 257 s each on 16 vCPUs (AMD EPYC, Intel Xeon).", "r²SCAN+rVV10 relaxation of a molecule in our DFT code, with the learned potential PET-MAD choosing the steps, 2 runs (2 to 3 atoms): 13 to 23 s each on 8 vCPUs (AMD EPYC).", "r²SCAN+rVV10 single point of a molecule in our DFT code, with a search for lower electronic states, 2 runs (2 to 3 atoms): 16 to 32 s each on 8 vCPUs (AMD EPYC, AMD EPYC 9755).", "relaxations with the learned potential PET-MAD and D3(BJ) (132 atoms): 167 s on 8 vCPUs (AMD EPYC).", "search for the step's paths with the learned potential PET-MAD and D3(BJ) (132 atoms): 1,500 s on 16 vCPUs (AMD EPYC).", "starts for a second search with the learned potential PET-MAD and D3(BJ) (132 atoms): 264 s on 8 vCPUs (AMD EPYC).", "searches for saddles and their ends with a learned potential, and not DFT (132 atoms): 42 s on one shared H100.", "single points on a second search's paths with the learned potential PET-MAD and D3(BJ) (132 atoms): 53 s on 4 vCPUs (Intel Xeon).", "r²SCAN+rVV10 search for saddles and their ends in our DFT code, with the learned potential PET-MAD choosing the steps (132 atoms): 1,418 s on 16 vCPUs (Intel Xeon).", "first guesses at the step's saddles with the learned potential PET-MAD and D3(BJ) (132 atoms): 266 s on 16 vCPUs (AMD EPYC).", "relaxations with a learned potential, and not DFT (129 atoms): 9 s on one shared H100.", "checks of the proposed structures with the learned potential PET-MAD and D3(BJ) (132 atoms): 27 s on 8 vCPUs (AMD EPYC).", "rev-vdW-DF2 single point of a molecule in our DFT code, with a search for lower electronic states (3 atoms): 24 s on 8 vCPUs (AMD EPYC).", "RPBE single point of a molecule in our DFT code, with a search for lower electronic states (3 atoms): 10 s on 8 vCPUs (AMD EPYC).", "HSE06-D3(BJ) single point of a molecule in our DFT code, with a search for lower electronic states (3 atoms): 26 s on 8 vCPUs (AMD EPYC).", "ωB97M-V single point of a molecule in our DFT code, with a search for lower electronic states (3 atoms): 109 s on 8 vCPUs (AMD EPYC 9755).", "rev-vdW-DF2 single point in our DFT code, with a search for lower electronic states (132 atoms): 101 s on 16 vCPUs (Intel Xeon).", "RPBE single point in our DFT code, with a search for lower electronic states (132 atoms): 79 s on 16 vCPUs (Intel Xeon).", "HSE06-D3(BJ) single point in our DFT code, with a search for lower electronic states (132 atoms): 15 s on one H100.", "ωB97M-V single point in our DFT code, with a search for lower electronic states (132 atoms): 28 s on one H100.", "rev-vdW-DF2 single points on 3 structures in our DFT code, with a search for lower electronic states (132 atoms): 145 s on 16 vCPUs (AMD EPYC).", "RPBE single points on 3 structures in our DFT code, with a search for lower electronic states (132 atoms): 161 s on 16 vCPUs (AMD EPYC 9755).", "HSE06-D3(BJ) single points on 3 structures in our DFT code, with a search for lower electronic states (132 atoms): 56 s on one H100.", "ωB97M-V single points on 3 structures in our DFT code, with a search for lower electronic states (132 atoms): 98 s on one H100.", "r²SCAN+rVV10 force constants by finite differences in our DFT code, 4 runs (129 to 132 atoms): 756 to 1,346 s each on 16 vCPUs (AMD EPYC, Intel Xeon).", "r²SCAN+rVV10 force constants by finite differences in our DFT code (3 atoms): 68 s on 8 vCPUs (AMD EPYC)."]}